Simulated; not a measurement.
{"formula": "CrHfNbO6", "space_group": "P4_2nm", "property": "band gap and magnetic moments under pressure", "method": {"name": "r²SCAN+U (U = 1 eV on Cr), from cells of slightly less and more volume with the shape and atoms relaxed, at 0 K", "program": "dft", "known_error": "In our tests of r²SCAN on nine mostly stiff crystals without moments, the gap's dE/d ln V was on average 1.0 eV from the measured one and its dE/dP 7 meV per GPa, though a soft crystal's error per GPa can be many times that, and those tests say nothing of a magnet's slopes."}, "notes": ["The slopes leave out spin–orbit coupling, which can change them.", "The remaining notes are on the crystal's structure and ground state.", "In our tests on oxides, the gap in r²SCAN with a U missed measured ones by 0.5 eV on average, and was about as often too wide as too narrow.", "r²SCAN+U can choose the wrong magnetic order, or give one to a crystal that really has none."], "values": {"gap_slope_with_pressure_meV_per_GPa": -8.5, "gap_slope_with_log_volume_eV": 1.89, "least_direct_gap_slope_with_log_volume_eV": 1.5, "log_moment_slope_with_log_volume": 0.22, "hydrostatic_bulk_modulus_GPa": 222}, "structure": {"cell": {"a": 4.714, "c": 9.263}, "sites": [["Cr", "2a", 0, 0, 0], ["Hf", "2a", 0, 0, 0.3306], ["Nb", "2a", 0, 0, 0.6657], ["O", "4c", 0.1889, 0.1889, 0.8331], ["O", "4c", 0.1985, 0.1985, 0.5079], ["O", "4c", 0.1997, 0.1997, 0.1618]], "relaxed_in": "r²SCAN+U (U = 1 eV on Cr)", "starting_structure": "a calculated one from the Alexandria database"}, "ground_state": {"method": "r²SCAN+U", "program": "dft", "energy_above_hull_meV_per_atom": 31, "band_gap_eV": 2.36, "band_gap_with_spin_orbit_eV": 2.36, "magnetic_order": "antiferromagnetic"}, "notes_on_the_results": {"notes": ["With 2% less and more volume (steps of 0.02 in ln V), and the shape and atoms relaxed, in the same magnetic order, the pressure changes by +4.66 and −4.23 GPa, which is a bulk modulus of 222 GPa. Each 1% of volume changes a by 0.39% and c by 0.22%.", "The r²SCAN+U gap changes by −41 meV when squeezed and by +35 meV when stretched, so dE/d ln V is 1.89 eV and dE/dP is −8.5 meV per GPa.", "The least direct gap changes by −33 meV when squeezed and by +27 meV when stretched, so its dE/d ln V is 1.50 eV and its dE/dP is −6.7 meV per GPa.", "The integral of the spin density's size, which is 0.35 μB per atom, changes by −0.44% when squeezed and by +0.46% when stretched, so d ln m/d ln V is 0.22."]}, "run_times": {"this_property": ["r²SCAN+U relaxation in a fixed cell, 7 runs (36 atoms, 90 k-points, spin-polarised): from 64 s (4 steps) to 2.3 min (5 steps) on 16 vCPUs (AMD EPYC), summing to 13 min.", "r²SCAN+U single point with band energies, 3 runs (36 atoms, 90 k-points, bands at 71 k-points, spin-polarised): 1.8 to 2.0 min each on 16 vCPUs (AMD EPYC), summing to 5.8 min.", "Together these used 4.9 vCPU-hours."]}}